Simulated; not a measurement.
{"formula": "Sc3ZrZn4", "space_group": "P4/mmm", "property": "electric field gradients and quadrupole couplings", "method": {"name": "r²SCAN", "program": "dft", "known_error": "In our tests on 74 crystals, none a known magnet or with a U, 83 quadrupole couplings lay typically 10% from the measured ones, but small ones can be far off, and in four salts with nearly degenerate d orbitals Fe's Mössbauer splittings were mostly 1.6 to 3 times too large."}, "notes": ["The gradients are for atoms at rest. Vzz is the tensor's principal value of largest size. A coupling is the size of eQVzz/h, for the isotope's tabulated quadrupole moment Q (Stone, IAEA, INDC(NDS)-0833, 2021). A site's number counts its element's sites in the structure's order.", "The gradients are those of the magnetic state, whose order, uneven filling of the orbitals or slight distortion can give a site a gradient or an asymmetry that the structure's symmetry forbids. Where it makes a site's atoms differ, the largest is given. An NQR line leaves out the hyperfine field of that order, which would split it."], "caution": "Some of these results are doubtful; see the notes after them.", "structure": {"cell": {"a": 3.32, "c": 13.382}, "sites": [["Sc", "1a", 0, 0, 0], ["Sc", "2g", 0, 0, 0.2504], ["Zr", "1b", 0, 0, 0.5], ["Zn", "2h", 0.5, 0.5, 0.1271], ["Zn", "2h", 0.5, 0.5, 0.3727]], "relaxed_in": "r²SCAN", "starting_structure": "a calculated one from the Alexandria database"}, "values": {"sites": {"Sc1": {"Vzz_1e21_V_per_m2": -0.45, "asymmetry": 0.0, "Vzz_axis": "along c", "isotope": "45Sc", "quadrupole_coupling_size_MHz": 2.41, "highest_NQR_line_MHz": 0.516}, "Sc2": {"Vzz_1e21_V_per_m2": -0.46, "asymmetry": 0.0, "Vzz_axis": "along c", "isotope": "45Sc", "quadrupole_coupling_size_MHz": 2.45, "highest_NQR_line_MHz": 0.526}, "Zr": {"Vzz_1e21_V_per_m2": 2.23, "asymmetry": 0.0, "isotope": "91Zr", "quadrupole_coupling_size_MHz": 9.48, "highest_NQR_line_MHz": 2.84}, "Zn1": {"Vzz_1e21_V_per_m2": -0.54, "asymmetry": 0.0, "isotope": "67Zn", "quadrupole_coupling_size_MHz": 1.58, "highest_NQR_line_MHz": 0.475}, "Zn2": {"Vzz_1e21_V_per_m2": 0.19, "asymmetry": 0.0, "isotope": "67Zn", "quadrupole_coupling_size_MHz": 0.562, "highest_NQR_line_MHz": 0.169}}}, "ground_state": {"method": "r²SCAN", "program": "dft", "energy_above_hull_meV_per_atom": 5, "magnetic_order": "ferromagnetic", "kind_of_order_is_decided_in_this_method": false}, "notes_on_the_results": {"notes": ["At Zr, Zn1 and Zn2, a coarser mesh of k-points may change the gradient by up to a quarter, or by 0.04 × 10²¹ V/m² where it is small.", "The remaining notes are on the crystal's structure and ground state.", "The magnetic order is undecided, since the lowest states are too close to rank with confidence. DFT often gives a metal weak moments that the real one lacks, so this one's may not be real."]}, "run_times": {"this_property": ["r²SCAN single point with electric field gradients, 2 runs (8 atoms, spin-polarised): 39 s (1,350 k-points) and 52 s (2,592 k-points) on 16 vCPUs (AMD EPYC)."]}}